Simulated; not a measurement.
{"formula": "BaTe3", "space_group": "P-42_1m", "property": "lattice thermal conductivity", "of": {"temperature_K": 600}, "method": {"name": "the phonons' Boltzmann equation with three-phonon, four-phonon and isotope scattering, and wave-like tunnelling between branches, on forces from r²SCAN+rVV10", "program": "The DFT code, phono3py 4.13 and FourPhonon 1.3, with our own scripts for the force constants", "known_error": "In our tests near 300 K, some in PBEsol, crystals that were too anharmonic for this method or had imaginary modes came out at 0.3 to 4 times the measured value."}, "notes": ["An element's sites are numbered in the order in which the structure lists them.", "Wavevectors q are in the reciprocal axes of the conventional cell.", "The values leave out spin–orbit coupling.", "The remaining notes are on the crystal's structure and ground state.", "Without spin–orbit coupling, a narrow gap in r²SCAN+rVV10 of a compound of Sb, Te, Hg or Tl can be too wide as well as too narrow."], "caution": "Some of these results are doubtful; see the notes after them.", "structure": {"cell": {"a": 7.967, "c": 4.415}, "sites": [["Ba", "2a", 0, 0, 0], ["Te", "2c", 0, 0.5, 0.1175], ["Te", "4e", 0.2001, 0.7001, 0.4961]], "relaxed_in": "r²SCAN+rVV10", "starting_structure": "a calculated one from the Materials Project"}, "values": {"conductivity_W_per_m_K": null}, "ground_state": {"method": "r²SCAN+rVV10", "program": "dft", "energy_above_hull_meV_per_atom": 0, "magnetic_order": "none"}, "notes_on_the_results": {"notes": ["The conductivity isn't settled, since in displacements as large as thermal motion's at 600 K the cubic forces are 32.6% of the harmonic ones, and we trust force constants of the lattice at rest only up to 30%. Its phonons' widths are on average 6.9% of their frequencies. The fitted force constants give no imaginary phonon.", "The solution itself came to 0.45 W/(m K), as a mean over directions. That and the figures below may be far off, and count as no values. In our tests, crystals that were too anharmonic mostly came out at 0.4 to 0.9 times their measured conductivities, but CuI at 4 times. The force constants were fitted to the forces in 140 randomly displaced supercells, with Born charges found by perturbation theory with r²SCAN.", "By direction, the solution came to 0.43 W/(m K) in the plane of a and b, and 0.50 along c.", "The heat capacity is 1.18 MJ/(m³ K). In displacements as large as classical thermal motion's, the cubic forces are 33% of the harmonic ones. The strongest bonds set that figure, which says little of a loosely held atom. Over all the modes, most of which carry little heat, the phonons' widths are on average 6.9% of their frequencies, and would be 4.6% without four-phonon scattering. Four-phonon collisions make 16% of the scattering of those that carry the heat.", "Half of the heat is carried by phonons below 31 cm⁻¹, and nine tenths below 75, in a spectrum that reaches 166 and whose widest gap runs from 114 to 144. Half is carried by free paths of over 4.1 nm, in modes that hold 1.6% of the heat capacity. Half is carried by phonons that are faster than 1.5 km/s, and half by those that live longer than 2.9 ps. These medians follow whichever modes still carry the heat, so more scattering can raise them.", "By frequency, in steps of 10 cm⁻¹ from zero, the shares of the heat are 4, 27, 18, 16, 9, 8, 6, 4 and 3%, with 5% above 90. By branch, counted from the lowest at each wavevector, the first 6 carry 25, 19, 25, 4, 3 and 3%, and the other 18 together 22%.", "These are the 8 modes with the largest shares of the heat on this mesh of 1,377 wavevectors, each with its number of equivalent wavevectors, its frequency, speed and lifetime, and their joint share: branch 3 at q = (1/9, 0, 0), ×4, 13 cm⁻¹, 2.7 km/s, 33 ps, 5.6%; branch 1 at q = (1/9, 0, 1/17), ×8, 10 cm⁻¹, 1.6 km/s, 32 ps, 3.1%; branch 2 at q = (1/9, 0, 0), ×4, 10 cm⁻¹, 2.1 km/s, 21 ps, 2.2%; branch 3 at q = (1/9, 0, 1/17), ×8, 19 cm⁻¹, 2.9 km/s, 6.5 ps, 2.1%; branch 3 at q = (0, 0, 1/17), ×2, 13 cm⁻¹, 2.8 km/s, 23 ps, 2.0%; branch 3 at q = (1/9, 1/9, 0), ×4, 21 cm⁻¹, 3.1 km/s, 9.5 ps, 1.9%; branch 2 at q = (1/9, 0, 1/17), ×8, 13 cm⁻¹, 2.0 km/s, 10 ps, 1.5%; branch 1 at q = (1/9, 0, 0), ×4, 9 cm⁻¹, 1.9 km/s, 17 ps, 1.5%. The modes nearest Γ also stand for the longer waves that the mesh misses, so their shares, and those of the lowest frequencies, depend on the mesh. The four-phonon rates are sampled at random, so the lifetime and share of a mode that is scattered mostly that way can be far off.", "It would be 17% higher without four-phonon scattering, the same with one isotope of each element, and 1% lower by relaxation times, which treat every collision as resisting the flow. Tunnelling between modes gives 24% of it, or 0.11 W/(m K), which is left out of the shares of the heat above. Our own correction for the longest sound waves, which phono3py's mesh samples poorly, gives 8% of the conductivity. In grains of 100 nm, whose walls scatter every phonon, it is 0.41 W/(m K), or 91% as much. Of the heat in those grains, tunnelling aside, half is carried below 33 cm⁻¹ and nine tenths below 78, and the lowest three branches carry 64%. With the bulk crystal's tunnelling, the conductivity within such a grain is 0.38 W/(m K) along a, 0.38 along b and 0.46 along c. Tunnelling isn't calculated again for the mean values without four-phonon scattering, with one isotope of each element and in grains, but is held at 0.11 W/(m K).", "By the fitted force constants, the lowest optical mode at Γ is 43 cm⁻¹, moving the atoms mostly along c, with 100% of its kinetic energy on Te (62% on Te1 and 38% on Te2); and the lowest mode of the waves that double the cell, at M, is 25 cm⁻¹, moving the atoms mostly perpendicular to c, with 62% of its kinetic energy on Ba and 38% on Te (38% on Te2). Under 40 cm⁻¹ the fit can be off by tens of cm⁻¹, and can hide a weak instability.", "At 600 K its phonons are strongly damped. Heat then also shifts their frequencies, which is left out, and can change the value by a third or more.", "A separate calculation of its harmonic spectrum, by frozen waves, found no imaginary mode at its own wavevectors."]}, "run_times": {"this_property": ["Drawing of randomly displaced supercells: 1 s on 4 vCPUs (Intel Xeon).", "r²SCAN+rVV10 single point, 46 runs: from 15 s (32 atoms, 4 k-points) to 34 s (24 atoms, 8 k-points) on 4 vCPUs (AMD EPYC), summing to 21 min.", "r²SCAN+rVV10 single point, 98 runs: from 7 s (40 atoms, 4 k-points) to 23 s (40 atoms, 2×2×2 k-mesh) on 16 vCPUs (AMD EPYC), summing to 22 min.", "r²SCAN DFPT permittivity and Born charges with their ground state (8 atoms, 80 k-points, further k-points of its own for the field's response): 21 s on 16 vCPUs (AMD EPYC).", "phono3py and FourPhonon, phonon Boltzmann transport with three-phonon scattering and randomly sampled four-phonon processes, after a fit of force constants to given forces (8 atoms, 1,377 three-phonon q-points): 2.9 min on 16 vCPUs (AMD EPYC).", "Together these used 8.3 vCPU-hours."]}}